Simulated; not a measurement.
{"formula": "Ba6Ge2ON", "space_group": "Fm-3m", "property": "plasma frequency and Fermi velocity", "method": {"name": "r²SCAN+rVV10", "program": "The DFT code and BoltzTraP2 26.3.1", "known_error": "In our tests on 28 metals, its plasma frequencies missed the measured ones by 13% in the median and were mostly too high, most of all in the magnets Fe and FeSn, at 1.7 and 2.6 times the measured."}, "notes": ["BoltzTraP2 interpolated the bands from 165 irreducible k-points. The sums over the Fermi surface are at 300 K, without spin–orbit coupling. The plasma frequency is Drude's, unscreened. All electrons are taken to have one mean free path λ, which isn't calculated. Correlations that make electrons heavier are left out."], "values": {"plasma_frequency_eV": 2.28, "rms_fermi_velocity_1e5_m_per_s": 2.92, "resistivity_times_mean_free_path_1e-16_ohm_m2": 30.0}, "structure": {"cell": {"a": 10.767}, "sites": [["Ba", "24e", 0.2513, 0, 0], ["Ge", "8c", 0.25, 0.25, 0.25], ["O", "4a", 0, 0, 0], ["N", "4b", 0.5, 0.5, 0.5]], "relaxed_in": "r²SCAN+rVV10", "starting_structure": "a calculated one from the Alexandria database"}, "ground_state": {"method": "r²SCAN+rVV10", "program": "dft", "energy_above_hull_meV_per_atom": 50, "magnetic_order": "none"}, "notes_on_the_results": {"notes": ["On their own k-mesh, these sums have 0.73 states per eV and atom at the Fermi level."]}, "run_times": {"this_property": ["r²SCAN+rVV10 single point with band energies, 2 runs (10 atoms, 5×5×5 k-mesh): 18 s (bands at 16 k-points) and 24 s (bands at 35 k-points) on 4 vCPUs (Intel Xeon).", "r²SCAN+rVV10 single point with band energies, 5 runs (10 atoms, 5×5×5 k-mesh): from 8 s (bands at 72 k-points) to 32 s (bands at 320 k-points) on 16 vCPUs, summing to 86 s.", "BoltzTraP2, band interpolation and Boltzmann transport, 4 runs (10 atoms, 6 bands): from 3 s (16 irreducible k-points) to 3 s (165 irreducible k-points) on 4 vCPUs (AMD EPYC), summing to 12 s.", "Together these used 27 vCPU-minutes."]}}